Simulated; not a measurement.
{"formula": "Nd(NO3)3·6H2O", "space_group": "P-1", "property": "relaxed structure and formation energy", "method": {"name": "r²SCAN+rVV10", "program": "our DFT code", "known_error": "On molecular and organic crystals with hydrogen in our tests, none with a Hubbard U, it put 14 formation energies 0.1 eV per atom below their measured enthalpies, and made volumes 5% too small, on average. Its competing phases and elements may have used any of our builds. Put on one zero, their energies agreed within 0.13 meV per atom in nine of ten, but about one magnetic run in fifty ended in another state."}, "notes": ["DFT took every step of the relaxation. No distortion of lower symmetry was looked for, except any that an order of spins or orbitals brings, so the crystal may be unstable against one.", "The hull is built from a list of measured and predicted phases of these elements, in the same method. Most of those were relaxed by a learned potential and then loosely by DFT, which in a few left the potential's cell as it was.", "The formation energy leaves out zero-point energy, which matters with so much hydrogen.", "A label such as N1 counts that element's sites, in the structure's order.", "The relaxed crystal is itself among the listed phases, one from the Materials Project.", "Nd is calculated as trivalent, with its 4f electrons held in the core, so their moment and levels are left out. Its PAW file is pslibrary's, regenerated with an added f projector that was set by agreement with VASP.", "Holding 4f in the core leaves false steps in formation energy from one lanthanide to the next. In our tests against measurement, and relative to La₂O₃, the sesquioxides in plain r²SCAN are bound too weakly by 0.4 eV for each Pr, 0.25 for Nd and 0.1 for Sm, and too strongly by up to 0.1 for Tb to Er and 0.2 for Tm. Gd's and Lu's, with 4f in the valence, are 0.15 and 0.2 too weak on that scale. The steps are smaller in alloys. The energy above the hull mostly cancels these steps. A frozen 4f shell overstates the lanthanides' contraction. In our r²SCAN tests against measured cells, insulators' volumes were typically 2% too large with Pr or Nd and 1 to 2% too small with Dy to Tm, against 0.5% too large with Y, La or Lu.", "The gap in r²SCAN+rVV10 is usually too narrow, but the 4f levels that are left out, above all Pr's and Tb's, can really lie inside a wide gap, and make the real one narrower still."], "caution": "Some of these results are doubtful; see the notes after them.", "structure": {"cell": {"a": 6.555, "b": 8.952, "c": 11.543, "alpha": 69.17, "beta": 88.24, "gamma": 70.55}, "sites": [["N", "2i", 0.0653, 0.1635, 0.0059], ["N", "2i", 0.0734, 0.1667, 0.6747], ["N", "2i", 0.1804, 0.2688, 0.3151], ["H", "2i", 0.2016, 0.5341, 0.9909], ["H", "2i", 0.2196, 0.5303, 0.4843], ["H", "2i", 0.2411, 0.841, 0.4376], ["H", "2i", 0.2747, 0.8329, 0.8815], ["H", "2i", 0.3017, 0.749, 0.2124], ["H", "2i", 0.3667, 0.8937, 0.1131], ["H", "2i", 0.382, 0.6791, 0.633], ["H", "2i", 0.395, 0.6628, 0.7746], ["H", "2i", 0.3945, 0.3594, 0.0269], ["H", "2i", 0.4212, 0.8966, 0.473], ["H", "2i", 0.4131, 0.3564, 0.5444], ["H", "2i", 0.4571, 0.8707, 0.7993], ["Nd", "2i", 0.1956, 0.4034, 0.7742], ["O", "2i", -0.004, 0.9272, 0.9024], ["O", "2i", 0.0309, 0.0739, 0.6302], ["O", "2i", 0.0641, 0.6933, 0.065], ["O", "2i", 0.0733, 0.6966, 0.324], ["O", "2i", 0.0896, 0.3398, 0.3894], ["O", "2i", 0.1018, 0.3401, 0.2022], ["O", "2i", 0.2604, 0.1336, 0.7216], ["O", "2i", 0.2577, 0.1161, 0.9791], ["O", "2i", 0.2842, 0.4479, 0.9587], ["O", "2i", 0.2992, 0.4472, 0.5629], ["O", "2i", 0.3402, 0.1372, 0.3501], ["O", "2i", 0.3878, 0.6018, 0.7196], ["O", "2i", 0.3848, 0.7967, 0.4837], ["O", "2i", 0.4189, 0.7792, 0.8599], ["O", "2i", 0.4237, 0.7781, 0.174]], "relaxed_in": "r²SCAN+rVV10", "before_relaxation": {"source": "a calculated one from the Materials Project", "space_group": "P-1", "cell": {"a": 6.618, "b": 9.034, "c": 11.53, "alpha": 68.54, "beta": 88.23, "gamma": 69.5}, "sites": [["N", "2i", 0.0667, 0.1642, 0.0077], ["N", "2i", 0.0729, 0.1722, 0.6783], ["N", "2i", 0.1865, 0.2651, 0.3177], ["H", "2i", 0.1992, 0.5335, 0.9914], ["H", "2i", 0.219, 0.5278, 0.484], ["H", "2i", 0.2359, 0.8377, 0.4339], ["H", "2i", 0.2714, 0.8288, 0.8805], ["H", "2i", 0.3033, 0.7433, 0.2091], ["H", "2i", 0.3647, 0.893, 0.1119], ["H", "2i", 0.3762, 0.6821, 0.629], ["H", "2i", 0.3892, 0.6657, 0.7721], ["H", "2i", 0.3984, 0.359, 0.0286], ["H", "2i", 0.4102, 0.8994, 0.467], ["H", "2i", 0.4169, 0.3527, 0.5477], ["H", "2i", 0.4511, 0.8688, 0.7971], ["Nd", "2i", 0.1977, 0.4072, 0.7746], ["O", "2i", 0.0002, 0.9265, 0.9026], ["O", "2i", 0.0313, 0.0804, 0.6332], ["O", "2i", 0.06, 0.6886, 0.0653], ["O", "2i", 0.0744, 0.688, 0.3234], ["O", "2i", 0.0924, 0.3357, 0.3918], ["O", "2i", 0.1057, 0.3363, 0.2035], ["O", "2i", 0.2596, 0.1345, 0.7288], ["O", "2i", 0.2615, 0.1129, 0.9852], ["O", "2i", 0.2843, 0.4474, 0.9598], ["O", "2i", 0.299, 0.4441, 0.5642], ["O", "2i", 0.3522, 0.1337, 0.3541], ["O", "2i", 0.3777, 0.6069, 0.7167], ["O", "2i", 0.3799, 0.7972, 0.4797], ["O", "2i", 0.4151, 0.7762, 0.8575], ["O", "2i", 0.4229, 0.7751, 0.172]]}}, "values": {"formation_energy_eV_per_atom": -1.094, "energy_above_hull_meV_per_atom": 0, "band_gap_eV": 3.87, "gap_is_direct": true, "least_direct_gap_eV": 3.87, "density_g_per_cm3": 2.45, "volume_Å3_per_atom": 9.58, "magnetic_order_without_4f_moments": "none", "dimensions_of_bonding": 0, "is_polar": false, "nearest_neighbours_Å": {"H–O": 0.97, "N–O": 1.22, "Nd–O": 2.41}, "neighbours": {"N1, N2 and N3": "3 O at 1.22 to 1.29 Å", "H1, H2, H3, H4 and H6": "1 O at 0.97 to 0.98 Å, facing 1 O at 1.77 to 1.95 Å (O–H···O 172 to 177°)", "H5, H10 and H12": "1 O at 0.97 Å, facing 1 O at 2.01 to 2.13 Å (O–H···O 127 to 167°)", "H7, H8, H9 and H11": "1 O at 0.98 to 0.99 Å, facing 1 O at 1.64 to 1.71 Å (O–H···O 175 to 177°)", "Nd": "10 O at 2.41 to 2.72 Å", "O1, O2 and O11": "1 N at 1.22 to 1.23 Å", "O3, O4, O5, O6, O7 and O8": "1 N at 1.25 to 1.29 Å and 1 Nd at 2.56 to 2.72 Å", "O9, O10, O12 and O15": "2 H at 0.97 to 0.99 Å (107 to 108° apart) and 1 Nd at 2.41 to 2.44 Å", "O13 and O14": "2 H at 0.97 to 0.98 Å (105 to 106° apart)"}, "shortest_distances_of_other_pairs_Å": {"N–Nd": 2.99}, "lowest_mixture_of_other_formulas": [{"formula": "(H3O)NO3·2H2O", "space_group": "P2_12_12_1", "share_of_atoms": 0.677, "formation_energy_eV_per_atom": -0.889, "structure_is_from": "the Materials Project"}, {"formula": "Nd(NO3)(OH)2", "space_group": "P2_1", "share_of_atoms": 0.218, "formation_energy_eV_per_atom": -1.661, "structure_is_by_analogy": true}, {"formula": "Nd(NO3)3", "space_group": "P2_1/c", "share_of_atoms": 0.105, "formation_energy_eV_per_atom": -1.076, "structure_is_by_analogy": true}], "energy_above_that_mixture_meV_per_atom": -18}, "measured": ["Measured: density 2.26 g/cm³.", "Measured: formation enthalpy -728.39 kcal/mol for Nd(NO3)3(H2O)6 (298 K).", "Measured: formation enthalpy -728.39 kcal/mol for Nd(NO3)3(H2O)6, or -1.0189 eV/atom (298 K)."], "notes_on_the_results": {"notes": ["Through its 3 O, each N shares an edge with 1 Nd. Through its 10 O, Nd shares edges with 3 N.", "The strongest bonds, judged by their lengths, form separate NdN₃H₈O₁₃ and H₂O groups, and the shortest contact between those is H–O at 1.64 Å. Between atoms other than H it is O–O at 2.63 Å.", "Started from a learned potential's guess instead, DFT ends with 6 of the 62 atoms over 0.15 Å from the places that are given, by up to 0.73 Å for H. That is 14 meV higher for all 62 atoms together, though on another k-mesh.", "The formation energy is relative to N₂ molecules, H₂ molecules, double hcp Nd and O₂ molecules.", "Learned potentials relaxed some other structures of this formula and put them higher, and DFT didn't calculate them, so one may still be lower.", "No moments survive from a start with parallel spins.", "The band gap is direct, at the zone-boundary point k = (0, 0.5, 0). Here k is in the reciprocal axes of the conventional cell."]}, "run_times": {"relaxation_and_ground_state": ["The learned potential PET-OMat, first guess at the structure, which DFT may not use (62 atoms): 45 s on 4 vCPUs (AMD EPYC).", "Our DFT code, r²SCAN+rVV10 single point, 2 runs (62 atoms, 18 k-points, spin-polarised): 30 to 33 s each on 16 vCPUs (Intel Xeon).", "Our DFT code, r²SCAN+rVV10 relaxation, 6 runs (62 atoms): from 12 s (18 k-points, 2 steps) to 50 s (72 k-points, 2 steps) on 16 vCPUs (Intel Xeon), summing to 3.2 min.", "Our DFT code, r²SCAN+rVV10 single point with band energies, 3 runs (62 atoms, 18 k-points): from 16 s (bands at 15 k-points) to 61 s (bands at 109 k-points) on 16 vCPUs (Intel Xeon), summing to 95 s.", "Together these used 96 vCPU-minutes."]}}